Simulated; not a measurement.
{"formula": "Ti3AlC2", "space_group": "P6_3/mmc", "property": "the optical frequencies, with the atoms that move in each", "method": {"name": "lattice dynamics at Γ, starting from the crystal as relaxed in r²SCAN+D3", "program": "our DFT code", "run_in": "r²SCAN+D3", "as_run": ["Our DFT code calculated the vibrations at Γ by perturbation theory in r²SCAN+D3, for the relaxed crystal."], "in_general": "The harmonic frequencies at the zone centre of the primitive cell are calculated in the ground state's own method and magnetic order, for a metal or an insulator. They leave out the longitudinal shift, anharmonicity and the rest of the zone, so they can't show that a crystal is stable. Against 15 or more crystals' measurements, r²SCAN's and HSE06's highest frequency was typically 2 or 3% off, more if soft. Our DFT code gives the force constants, or VASP the forces on displaced atoms, from which our own scripts take them. The scripts impose the crystal's symmetry and the acoustic sum rule, and find the modes."}, "notes": ["Our DFT code calculated the vibrations at Γ by perturbation theory in r²SCAN+D3, for the relaxed crystal."], "values": {"lowest_optical_vibration_at_Γ_in_cm⁻¹": 79, "highest_vibration_at_Γ_without_the_longitudinal_shift_in_cm⁻¹": 683}, "structure": {"cell": {"a": 3.054, "c": 18.522}, "sites": [["Ti", "2a", 0, 0, 0], ["Ti", "4f", "1/3", "2/3", 0.1276], ["Al", "2b", 0, 0, 0.25], ["C", "4f", "1/3", "2/3", 0.5696]], "relaxed_in": "r²SCAN+D3", "starting_structure": "a calculated one from the Materials Project"}, "notes_on_the_results": {"notes": ["Optical vibrations at Γ in cm⁻¹, each with the element that has the largest share of its kinetic energy: 79 (×2, 86% Ti), 121 (87% Ti), 130 (×2, 61% Al), 175 (×2, 84% Al), 189 (×2, 92% Ti), 204 (52% Ti), 209 (×2, 56% Ti), 281 (94% Ti), 285 (×2, 100% Ti), 286 (×2, 98% Ti), 301 (74% Al), 358 (56% Al), 406 (96% Ti), 423 (83% Ti), 556 (83% C), 566 (83% C), 636 (×2, 92% C), 637 (×2, 85% C), 637 (×2, 92% C), 638 (×2, 86% C), 679 (93% C), 683 (94% C).", "Each element's frequency in cm⁻¹, if one of its atoms moved in every primitive cell, all in step, with the other atoms held, as a root mean square over sites and directions: Ti 289, Al 219 and C 599. That leaves out the forces between an atom and its own copies, the nearest 3.1 Å away, so an atom that moved alone could be far faster. The root mean square of all the frequencies at Γ, with the three acoustic ones as zero, is 412 cm⁻¹."]}, "run_times": {"this_calculation": ["Our DFT code, r²SCAN+D3 DFPT Γ-point phonons with their ground state (12 atoms, 768 k-points): 6.3 min on 16 vCPUs (Intel Xeon)."]}}